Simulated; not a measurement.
{"formula": "IrSbS", "space_group": "P2_13", "property": "Seebeck coefficient against doping and temperature", "of": {"carriers": "electrons"}, "method": {"name": "Boltzmann equation at a constant relaxation time, on r²SCAN's bands with spin–orbit coupling", "program": "The DFT code and BoltzTraP2 26.3.1"}, "notes": ["BoltzTraP2 interpolated the bands from 257 k-points that symmetry leaves distinct, and misses further points near the edges by about 3 meV.", "Each mass is that of one parabolic band with as many electrons and the same conductivity or Seebeck coefficient.", "While one sign of carrier conducts, the coefficient depends on how the relaxation time changes with energy, and not on its length. The second set of values has scattering in proportion to the density of states, which in doped crystals missed measurements by more, nearly always falling short, and sometimes had the wrong sign.", "Doping only moves the Fermi level in the static crystal's bands, which is crude at 10²¹ per cm³. Phonon drag and polarons are left out, and whether the crystal can be so doped or so heated isn't calculated.", "The remaining notes are on the crystal's structure and ground state.", "The gap in r²SCAN is typically 20 to 30% too narrow, by our tests.", "With spin–orbit coupling a gap in r²SCAN is usually too narrow, so it needn't be nearer the real one than the gap without."], "caution": "Some of these results are doubtful; see the notes after them.", "values": {"net_doping_per_cm3": [1e+18, 1e+19, 1e+20, 1e+21], "seebeck_coefficient_microvolt_per_K": {"300 K": [-676, -478, -285, -127], "600 K": [-780, -582, -385, -198], "900 K": [-820, -625, -427, -232]}, "seebeck_coefficient_with_scattering_by_density_of_states_microvolt_per_K": {"300 K": [-607, -409, -219, -88], "600 K": [-729, -531, -336, -166], "900 K": [-782, -594, -397, -211]}, "conductivity_over_relaxation_time_1e18_per_ohm_m_s": {"300 K": [0.019, 0.19, 1.8, 15], "600 K": [0.016, 0.16, 1.6, 15], "900 K": [0.015, 0.15, 1.5, 15]}, "undoped_seebeck_coefficient_microvolt_per_K": {"900 K": 296}, "undoped_seebeck_coefficient_with_scattering_by_density_of_states_microvolt_per_K": {"900 K": 677}, "undoped_conductivity_over_relaxation_time_1e18_per_ohm_m_s": {"900 K": 0.0013}, "undoped_carriers_of_each_sign_per_cm3": {"900 K": 2.9e+16}, "fermi_level_above_the_conduction_band_bottom_eV": {"300 K": [-0.14, -0.08, -0.02, 0.07], "600 K": [-0.34, -0.22, -0.1, 0.04], "900 K": [-0.56, -0.38, -0.2, -0.01]}, "conductivity_mass_in_electron_masses": {"300 K": [1.5, 1.5, 1.5, 1.8], "600 K": [1.8, 1.8, 1.8, 1.8], "900 K": [1.9, 1.9, 1.9, 1.9]}, "seebeck_mass_in_electron_masses": {"300 K": [4.1, 4.1, 4.2, 4.9], "600 K": [4.6, 4.6, 4.6, 4.7], "900 K": [4.3, 4.3, 4.3, 4.2]}, "highest_power_factor_over_relaxation_time_1e10_W_per_m_K2_s": {"300 K": 25, "600 K": 60, "900 K": 80}, "doping_at_that_power_factor_per_cm3": {"300 K": 1e+21, "600 K": 1e+21, "900 K": 1e+21}, "seebeck_coefficient_at_that_power_factor_microvolt_per_K": {"300 K": -127, "600 K": -198, "900 K": -232}, "gap_of_these_bands_eV": 1.59}, "structure": {"cell": {"a": 6.073}, "sites": [["Ir", "4a", 0.0119, 0.0119, 0.0119], ["Sb", "4a", 0.3779, 0.3779, 0.3779], ["S", "4a", 0.6164, 0.6164, 0.6164]], "relaxed_in": "r²SCAN", "starting_structure": "a calculated one from the Materials Project"}, "ground_state": {"method": "r²SCAN", "program": "dft", "energy_above_hull_meV_per_atom": 0, "magnetic_order": "none"}, "notes_on_the_results": {"notes": ["The bands have a gap of 1.59 eV, against a gap of 1.72 eV without spin–orbit coupling.", "Within 0.3 eV of their bottom, the conduction bands have minima at a point near k = (0.22, 0.18, 0) (12 valleys, with one spin), at a point near k = (0.45, 0.45, 0.45) (one valley, with one spin, 0.05 eV higher), at a point near k = (0.5, 0.5, 0.45) (one valley, with one spin, 0.07 eV higher), at a point near k = (0.23, 0.17, 0) (12 valleys, with one spin, 0.07 eV higher) and further off at other points. Here k is in the reciprocal axes of the conventional cell. Valleys with a barrier of under 15 meV between them count as one. Where the coupling parts the spins, a valley that is named for a point may lie beside it.", "At 900 K and light doping, the undoped crystal's own electrons and holes shrink the second set's values, which then hang on the gap.", "The undoped values hang on the gap, and the coefficient above all on the assumption that electrons and holes have the same relaxation time. At 900 K they hold only for a perfect crystal, since a real one's defects can outnumber so few carriers. At 900 K the coefficient can be tens of μV/K off, since the sums count no state over 18 kT from the Fermi level. At 300 and 600 K the gap is too wide for the sums to give them.", "The highest power factor is sought among the dopings of 10¹⁷ to 10²¹ per cm³ that give the coefficient the carriers' own sign, and leave the Fermi level within 0.5 eV of the gap. At 300, 600 and 900 K it is still rising at one of those limits."], "on_the_method": {"known_error": "In our only tests with gaps over 1 eV in r²SCAN, on three oxides and TiCoSb, whose gaps reach 2.2 eV, it fell short of all 14 measured coefficients, typically by a third."}}, "run_times": {"this_property": ["r²SCAN+SOC single point with band energies, 4 runs (12 atoms, 54 k-points): from 14 s (bands at 8 k-points) to 65 s (bands at 129 k-points) on 16 vCPUs (AMD EPYC), summing to 2.7 min.", "BoltzTraP2, band interpolation and Boltzmann transport (12 atoms, 24 bands, 257 irreducible k-points): 15 s on 4 vCPUs (AMD EPYC).", "BoltzTraP2, band interpolation and search for valleys (12 atoms, 24 bands, 257 irreducible k-points): 10 s on 4 vCPUs (AMD EPYC).", "Together these used 44 vCPU-minutes."]}}